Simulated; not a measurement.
{"formula": "SrPdCu2Ga4", "space_group": "R-3m", "property": "Bader charges", "method": {"name": "r²SCAN, with Bader's analysis of the density", "program": "our DFT code", "known_error": "In our tests on over 100 crystals, our DFT code's and VASP's mean charges of an element differed by 0.01 e in the median, and by about 0.3 e at most, in perchlorates, where our DFT code's match a calculation with all the electrons."}, "notes": ["Sites are numbered by element in the order of the structure's list, and are given only where an element's atoms differ by 0.05 e or more.", "A Bader charge is not an oxidation state: in a salt it's usually smaller, and in an alloy it also counts how the atoms share the space.", "Our own script averages the atoms' charges, and gives any maximum of the density on a bond between two like atoms of a non-metal or metalloid to those atoms.", "Electrons between the atoms, as in an electride, count as an atom's unless the density has a maximum there."], "values": {"mean_charges_e": {"Sr": 1.36, "Pd": -0.64, "Cu": -0.27, "Ga": -0.05}, "charges_of_unlike_sites_e": {"Ga1": 0.26, "Ga2": -0.35}, "mean_basin_volumes_Å3": {"Sr": 20.6, "Pd": 17.2, "Cu": 15.4, "Ga": 18.8}}, "structure": {"cell": {"a": 4.176, "c": 28.618}, "sites": [["Sr", "3a", 0, 0, 0], ["Pd", "3b", 0, 0, 0.5], ["Cu", "6c", 0, 0, 0.2277], ["Ga", "6c", 0, 0, 0.1278], ["Ga", "6c", 0, 0, 0.4077]], "relaxed_in": "r²SCAN", "starting_structure": "a calculated one from the Alexandria database"}, "ground_state": {"method": "r²SCAN", "program": "our DFT code", "energy_above_hull_meV_per_atom": 100, "magnetic_order": "none"}, "run_times": {"this_property": ["Our DFT code, r²SCAN single point with Bader charges (8 atoms, 722 k-points): 25 s on 4 vCPUs (AMD EPYC)."]}}